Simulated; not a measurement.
{"formula": "SrCd2Sb2", "space_group": "P-3m1", "property": "the gap and the moments in a hybrid functional", "method": {"name": "a hybrid functional, starting from the crystal as relaxed in r²SCAN+rVV10", "program": "dft", "settings": {"hybrid": "r2SCAN0"}, "run_in": "r²SCAN0", "as_run": ["The DFT code calculated the crystal as relaxed in r²SCAN+rVV10, with no atom moved, in r²SCAN0, which has 25% exact exchange at every range, with the rest of exchange and correlation from r²SCAN."], "in_general": "Bands and any moments are made self-consistent in the hybrid from the ground state's magnetic order, with atoms held and without spin–orbit coupling. The less a crystal screens, the more exact exchange it needs. In our tests against 125 nonmagnetic solids' measured gaps, HSE06 was mostly nearer where PBE0 gave under 5 eV, which averaged 0.5 too wide. PBE0 was nearer above. Beyond 6.5 eV both fell short. The DFT code gives the levels and the moments, and our own scripts find the band edges among them."}, "notes": ["The DFT code calculated the crystal as relaxed in r²SCAN+rVV10, with no atom moved, in r²SCAN0, which has 25% exact exchange at every range, with the rest of exchange and correlation from r²SCAN."], "values": {"band_gap_by_r²SCAN0_in_eV": 1.44}, "structure": {"cell": {"a": 4.723, "c": 7.816}, "sites": [["Sr", "1a", 0, 0, 0], ["Cd", "2d", "1/3", "2/3", 0.3691], ["Sb", "2d", "1/3", "2/3", 0.7496]], "relaxed_in": "r²SCAN+rVV10", "starting_structure": "a measured one from the Crystallography Open Database"}, "notes_on_the_results": {"notes": ["Band gap (r²SCAN0): 1.44 eV, indirect, from Γ to a point near k = (0, 0, 0.09). At their nearest, the two edges' k-points lie 0.08 Å⁻¹ apart. The least direct gap is 1.46 eV, at Γ. r²SCAN+rVV10's own gap is 0.38 eV, and its least direct gap is 0.43 eV. Here k is in the reciprocal axes of the conventional cell."]}, "run_times": {"this_calculation": ["r²SCAN0 single point (5 atoms, 144 k-points): 14 s on 16 vCPUs (Intel Xeon).", "r²SCAN0 single point with band energies (5 atoms, 144 k-points, bands at 3 k-points): 31 s on 16 vCPUs (Intel Xeon).", "Together these used 12 vCPU-minutes."]}}